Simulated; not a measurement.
{"property": "how strain changes a hop's barrier", "host": "zinc-blende GaAs", "formula": "GaAs", "defect": "an interstitial Ge", "symbol": "Ge_i", "method": "Plane-wave PAW DFT, in a supercell of 256 sites with one k-point away from Γ, Gaussian smearing of 0.01 eV and no symmetry, at 0 K and without vibrations, dispersion or spin–orbit coupling. The starts are the lowest form and the highest saddle of the lowest path for long-range travel that a search with elastic bands had found in r²SCAN, without strain and with an older build. r²SCAN relaxed the atoms to 0.005 eV/Å without strain, and to 0.01 at each strain of the series. The saddle, to twice those forces, came from a minimum-mode search that tested its curvature and order once but not its ends, and was mostly followed by relaxations across that mode and our own Newton steps along it. HSE06 and PBEsol each moved the atoms again, without strain. Each method has its own lattice and elastic constants, and its cutoff's middle is 450 eV in r²SCAN, 390 eV in HSE06 and 390 eV in PBEsol. Each relaxed cell was searched for lower electronic states. A strained one starts from the unstrained structure and magnetic order, so another form may come lower under strain. Dipoles come from the stress less the perfect supercell's, averaged over the defect's own symmetry.", "known_error": "This kind missed its check against measurements. The main methods missed five measured migration volumes, all small, by 93% of their mean size on average. Only one was in a host with a gap, germanium, where r²SCAN has the right sign but over twice the size. No saddle's anisotropy was checked. A migration volume can depend on the supercell's size, mostly in oxides and Ge. In r²SCAN a larger supercell changed 13 of 77 migration volumes by over 10% and 0.5 Å³, with a median of 19% among those. Ten of them were among the 32 in oxides, and two among the five in Ge.", "definitions": "Strain and stress are positive in tension. The conventional cell's a lies along x and its b in the plane of x and y, and tensors are listed as xx, yy, zz, yz, xz and xy. The elastic dipole is minus the formation energy's slope in the strain, with the atoms' chemical potentials fixed. The relaxation volume is that energy's slope in the pressure, where 1 Å³ is 6.24 meV/GPa. It's the crystal's change of volume at a fixed number of sites. An atom's listed neighbours are only its nearest, and may leave out bonds that are over about a tenth longer. The barrier is the saddle's energy over the lowest form's, which needn't lie beside it, and leaves out the defect's formation. The migration dipole is the saddle's less the mean over the lowest form's orientations, and a positive migration volume means that pressure raises the barrier. Under biaxial strain the crystal is a film on the named plane with a free face, and under uniaxial stress a bar along the named direction with free sides, both by linear elasticity. Planes or directions that are alike in r²SCAN are listed apart where another method tells them apart. They may be alike only by chance. Otherwise that method's state has less symmetry, or a slight distortion was averaged away in r²SCAN, and then which of them is singled out is arbitrary. Slopes are for the printed orientation under each equivalent plane or direction. The series takes at each sign the one that lowers the energy most, as if the defect could turn, and does so for the form and the saddle separately, so it gives the easiest copy of this hop, which needn't be enough for long-range travel. The barrier's slopes hold only while a strain splits the lowest form's orientations by less than kT.", "notes": ["In its lowest form the added Ge has taken a site of As, and the lattice nearby has made room for the As that it ousted.", "This charge needn't be the stable one at a given Fermi level.", "At a biaxial strain of -2% in r²SCAN, the saddle may have changed its form, as an atom moved 0.28 Å and its energy is 19 meV higher than the stresses account for."], "host_crystal": {"space_group": "F-43m", "a_b_c_Å": {"r²SCAN": [5.668, 5.668, 5.668], "HSE06": [5.684, 5.684, 5.684], "PBEsol": [5.659, 5.659, 5.659]}, "volume_per_atom_Å3": {"r²SCAN": 22.76, "HSE06": 22.95, "PBEsol": 22.66}, "bulk_modulus_GPa": {"r²SCAN": 72, "HSE06": 72, "PBEsol": 69}, "elastic_constants_in_r²SCAN_GPa": {"C11": 117, "C12": 50, "C44": 60}, "band_gap_eV": {"r²SCAN": 0.96, "HSE06": 1.28, "PBEsol": 0.43}, "gap_under_pressure_meV_per_GPa": {"r²SCAN": 110.7, "HSE06": 117.0, "PBEsol": 107.0}}, "lowest_form": {"charge": 0, "net_spin_μB": 0, "structure_in_r²SCAN": {"point_group_within_0.04_Å": "1", "in_words": "One Ge has 3 Ga at 2.39 to 2.46 Å and 1 As at 2.45 Å, and lies 0.26 Å from a site of As, which in the perfect crystal has 4 neighbours at a mean 2.45 Å. One Ga has 3 As at 2.29 to 2.38 Å, and lies 0.91 Å from a site of Ga, which in the perfect crystal has 4 neighbours at a mean 2.45 Å. One As lies between the sites, with 1 Ga at 2.29 Å, 1 As at 2.39 Å and 1 Ge at 2.45 Å. The host's other largest moves are As by 0.51 Å, As by 0.47 Å and Ga by 0.30 Å.", "nearest_atoms_Å": ["Ga -0.59 0.24 -1.56", "As -0.17 0.99 0.56", "Ge 0.76 -1.24 1.01", "As -2.21 -1.29 -2.29", "As 0.95 1.78 -2.52", "Ga -0.74 -2.61 2.26", "As -2.34 1.83 1.14", "Ga 2.22 0.20 2.31", "Ga 2.04 -2.46 -0.70", "Ga 2.32 0.21 -3.73"]}, "Bader_charges_and_volumes_in_r²SCAN": "Ge -0.25 e and 24.7 Å³; Ga +0.65 e and 18.5 Å³; As -0.42 e and 23.7 Å³; the perfect host's As -0.77 e and 28.9 Å³; the perfect host's Ga +0.77 e and 16.6 Å³", "elastic_dipole_eV": {"r²SCAN": [10.5, 9.1, 20.4, 1.9, -3.2, 0.9], "HSE06": [10.1, 8.9, 20.1, 1.9, -3.2, 0.9], "PBEsol": [9.5, 8.1, 17.9, 2.4, -3.4, 0.9]}, "relaxation_volume_Å3": {"r²SCAN": 29.6, "HSE06": 29.0, "PBEsol": 27.3}}, "saddle": {"charge": 0, "net_spin_μB": 0, "structure_in_r²SCAN": {"point_group_within_0.04_Å": "m", "in_words": "One Ge lies between the sites, with 1 Ga at 2.45 Å, 3 As at 2.51 to 2.62 Å and 2 Ga at 2.61 Å.", "nearest_atoms_Å": ["Ge 0.00 0.00 0.00", "Ga 0.34 -2.41 0.34", "As 2.13 -0.83 -1.05", "As -1.05 -0.83 2.13", "Ga -2.50 0.60 0.45", "Ga 0.45 0.60 -2.50", "As -1.04 2.17 -1.04"]}, "Bader_charges_and_volumes_in_r²SCAN": "Ge -0.08 e and 19.7 Å³", "elastic_dipole_eV": {"r²SCAN": [11.4, 12.1, 11.4, 0.9, -1.2, 0.9], "HSE06": [11.2, 11.4, 11.2, 0.6, -1.0, 0.6], "PBEsol": [10.5, 11.3, 11.2, 2.9, -2.9, 1.2]}, "relaxation_volume_Å3": {"r²SCAN": 25.8, "HSE06": 25.1, "PBEsol": 25.4}}, "hop": {"largest_moves_between_its_ends": "As by (-1.3, 1.3, 0.0) Å", "barrier_eV": {"r²SCAN": 0.78, "HSE06": 0.82, "PBEsol": 0.52}, "migration_dipole_eV": {"r²SCAN": [-1.9, -1.2, -1.9, 0.9, -1.2, 0.9], "HSE06": [-1.8, -1.6, -1.8, 0.6, -1.0, 0.6], "PBEsol": [-1.3, -0.5, -0.6, 2.9, -2.9, 1.2]}, "migration_volume_Å3": {"r²SCAN": -3.7, "HSE06": -3.9, "PBEsol": -1.9}, "slopes_of_the_barrier": {"meV_per_%_of_biaxial_strain": {"(0 0 1)": {"r²SCAN": 15, "HSE06": 19, "PBEsol": 13}, "(0 1 0)": {"r²SCAN": 28, "HSE06": 23, "PBEsol": 15}, "(1 0 0)": {"r²SCAN": 15, "HSE06": 19, "PBEsol": 0}}, "meV_per_%_of_strain_under_uniaxial_stress": {"[1 1 0]": {"r²SCAN": -2, "HSE06": 4, "PBEsol": -6}, "[1 -1 0]": {"r²SCAN": 16, "HSE06": 15, "PBEsol": 18}, "[1 0 -1]": {"r²SCAN": 2, "HSE06": 1, "PBEsol": -22}, "[0 1 1]": {"r²SCAN": -2, "HSE06": 4, "PBEsol": -30}, "[0 1 -1]": {"r²SCAN": 16, "HSE06": 15, "PBEsol": 30}, "[1 0 1]": {"r²SCAN": 26, "HSE06": 22, "PBEsol": 36}}}, "classical_rates_with_an_assumed_prefactor_of_1e13_per_s": {"at_400_°C": {"log10_of_hops_per_s": {"r²SCAN": 7.2, "HSE06": 6.8, "PBEsol": 9.1}, "factor_at_1_GPa_of_pressure": {"r²SCAN": 1.5, "HSE06": 1.5, "PBEsol": 1.2}, "range_of_the_methods_in_decades": 2.2}}}, "agreement_of_the_methods": "Each of the defect's volumes and slopes has 3 methods. Of the 11 that aren't close to zero, they differ on the sign of 3 (the biaxial slope for the barrier on (1 0 0), the uniaxial slope for the barrier on [1 0 -1] and the uniaxial slope for the barrier on [0 1 1]), and their range is a median 47% of the largest size.", "series_in_r²SCAN": {"hydrostatic_pressure": {"volume_change_%": [-1.5, 0.0, 1.5], "pressure_GPa": [1.13, 0.0, -1.05], "lowest_form": {"change_in_formation_energy_meV": [203, 0, -198], "mean_distance_from_Ge_to_its_3_nearest_Ga_Å": [2.412, 2.423, 2.433]}, "saddle": {"change_in_formation_energy_meV": [177, 0, -173], "mean_distance_from_Ge_to_its_3_nearest_Ga_Å": [2.547, 2.559, 2.57]}, "barrier_eV": [0.754, 0.78, 0.805]}, "biaxial_strain_on_(0 0 1)_unless_another_is_named": {"strain_%": [-2.0, -1.0, 0.0, 1.0, 2.0], "stress_GPa": [-2.68, -1.29, 0.0, 1.2, 2.31], "volume_change_per_unit_strain": 1.15, "lowest_form": {"plane": ["(0 0 1)", "(0 0 1)", null, "(0 1 0)", "(0 1 0)"], "change_in_formation_energy_meV": [37, 20, 0, -230, -458], "mean_distance_from_Ge_to_its_3_nearest_Ga_Å": [2.403, 2.413, 2.423, 2.43, 2.437]}, "saddle": {"plane": ["(0 1 0)", "(0 1 0)", null, "(0 0 1)", "(0 0 1)"], "change_in_formation_energy_meV": [254, 120, 0, -139, -284], "mean_distance_from_Ge_to_its_3_nearest_Ga_Å": [2.56, 2.546, 2.559, 2.559, 2.567]}, "barrier_eV": [0.996, 0.88, 0.78, 0.871, 0.955]}, "uniaxial_stress_along_[1 1 0]_unless_another_is_named": {"strain_%": [-1.0, 0.0, 1.0], "stress_GPa": [-1.26, 0.0, 1.19], "volume_change_per_unit_strain": 0.56, "lowest_form": {"direction": ["[1 -1 0]", null, "[1 0 -1]"], "change_in_formation_energy_meV": [0, 0, -148], "mean_distance_from_Ge_to_its_3_nearest_Ga_Å": [2.419, 2.423, 2.431]}, "saddle": {"direction": ["[1 0 1]", null, "[1 1 0]"], "change_in_formation_energy_meV": [72, 0, -77], "mean_distance_from_Ge_to_its_3_nearest_Ga_Å": [2.564, 2.559, 2.555]}, "barrier_eV": [0.852, 0.78, 0.851]}}, "run_times": ["r²SCAN relaxation and search for lower states of the perfect supercell, in the DFT code (256 atoms): 281 s on 32 vCPUs (AMD EPYC).", "r²SCAN relaxation and search for lower states, in the DFT code (257 atoms): 632 s on 32 vCPUs (AMD EPYC 9755).", "r²SCAN relaxations and searches for lower states under strain of the perfect supercell, in the DFT code, 7 runs (256 atoms): 473 to 864 s each on 32 vCPUs (AMD EPYC, Intel Xeon).", "r²SCAN relaxations and searches for lower states under strain, in the DFT code (257 atoms): 4,292 s on 32 vCPUs (AMD EPYC).", "r²SCAN saddle search and search for lower states, in the DFT code (257 atoms): 1,995 s on 32 vCPUs (Intel Xeon).", "r²SCAN saddle searches and searches for lower states under strain, in the DFT code (257 atoms): 7,657 s on 32 vCPUs (AMD EPYC).", "HSE06 relaxation and search for lower states of the perfect supercell, in the DFT code (256 atoms): 90 s on one H200.", "HSE06 relaxation and search for lower states, in the DFT code (257 atoms): 96 s on one H100.", "HSE06 saddle search and search for lower states, in the DFT code (257 atoms): 117 s on one H100.", "PBEsol relaxation and search for lower states of the perfect supercell, in the DFT code (256 atoms): 171 s on 32 vCPUs (AMD EPYC).", "PBEsol relaxation and search for lower states, in the DFT code (257 atoms): 437 s on 32 vCPUs (AMD EPYC 9755).", "PBEsol saddle search and search for lower states, in the DFT code (257 atoms): 2,064 s on 32 vCPUs (AMD EPYC 9755)."]}